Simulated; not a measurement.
{"formula": "MnAl2Te4", "space_group": "I-42m", "property": "piezoelectric response", "method": {"name": "r²SCAN+rVV10, from the Berry phases and stresses of strained cells, the Born charges and the vibrations at Γ, at 0 K, with those charges from Berry phases, and with the electronic permittivity in PBEsol+U (U = 3.9 eV on Mn), in its magnetic order and averaged over that order's domains", "program": "dft", "known_error": "In our tests of r²SCAN on three crystals like wurtzite, d₃₃ was 2 to 20% from the measured one, and a soft crystal's coefficients, or those whose electrons' and atoms' parts largely cancel, can be much further off; none of those tests was on a magnet."}, "notes": ["The coefficients are the independent ones of one structural domain, in Voigt's notation, with x along a and y in the plane of a and b. e is for a held strain, and d for a free crystal.", "The values leave out spin–orbit coupling.", "The remaining notes are on the crystal's structure and ground state.", "A real form can lie above another if it is made at high pressure or temperature. DFT can also misrank two forms, as r²SCAN puts rutile above anatase, and hcp Co above bcc.", "Without a U, the gap in r²SCAN+rVV10 of a compound with moments on an open d shell can be several times too narrow.", "With spin–orbit coupling a gap in r²SCAN+rVV10 is usually too narrow, so it needn't be nearer the real one than the gap without.", "r²SCAN+rVV10 can choose the wrong magnetic order, or give one to a crystal that really has none."], "caution": "Some of these results are doubtful; see the notes after them.", "structure": {"cell": {"a": 5.928, "c": 12.443}, "sites": [["Mn", "2a", 0, 0, 0], ["Al", "4d", 0, 0.5, 0.25], ["Te", "8i", 0.2306, 0.2306, 0.3783]], "relaxed_in": "r²SCAN+rVV10", "starting_structure": "a calculated one from the Materials Project"}, "values": {"largest_longitudinal_e_C_per_m2": 0.05, "largest_longitudinal_d_pC_per_N": 1.1, "largest_shear_d_pC_per_N": 2.6, "size_of_hydrostatic_d_pC_per_N": 0.0, "largest_longitudinal_g_mV_m_per_N": 12.4, "largest_thickness_coupling_k2_percent": 0.0, "largest_shear_thickness_coupling_k2_percent": 0.2, "largest_clamped_film_e31f_C_per_m2": 0.05, "largest_harvesting_figure_GPa": 0.0, "e_C_per_m2": {"e14": -0.05, "e36": -0.02}, "d_pC_per_N": {"d14": -2.6, "d36": -0.5}, "elastic_constants_GPa": {"C11": 52.9, "C12": 36.4, "C13": 23.3, "C33": 45.6, "C44": 20.4, "C66": 32.9}}, "ground_state": {"method": "r²SCAN+rVV10", "program": "dft", "energy_above_hull_meV_per_atom": 10, "magnetic_order": "antiferromagnetic"}, "notes_on_the_results": {"notes": ["Perturbation theory here doesn't take r²SCAN with spin, so the electronic permittivity, on which k² and g rest in part, is PBEsol+U's. HSE06 gave no electronic permittivity. The response to a field didn't converge with the k-points of our usual mesh, and no finer one was run. So PBEsol stood in for HSE06, with a U of 3.9 eV on Mn. In our tests PBEsol+U's value was 8 to 34% above HSE06's in seven magnets, and 81% in one with a narrow gap, so it doesn't compare well with another crystal's in HSE06.", "The longitudinal e is largest in size along (x, y, z) = (0.58, 0.58, 0.58), at −0.05 C/m². Of that, +0.56 comes from the electrons with the atoms held, and −0.61 from the atoms' shifts, to which the vibration at 272 cm⁻¹ (83% Al and 17% Te, by kinetic energy) gives −0.37.", "A plate's most nearly longitudinal thickness vibration has a coupling k² of under 0.1%, however the plate is cut. A shear thickness vibration's k² is up to 0.2%, with the normal along the lattice's [110]. Its motion is along (x, y, z) = (0.00, 0.00, 1.00), with an e of 0.05 C/m² in size and a stiffness at zero field of 20.4 GPa. The static permittivity along that normal is 10.1.", "In a film that its substrate holds in the plane, the transverse coefficient e₃₁,f, which is the charge on its faces for a stretch in the plane, is up to 0.05 C/m² in size, with the film's normal along a. With that normal, e₃₁,f is −0.05 C/m² for a stretch along (x, y, z) = (0.00, 0.71, 0.71), against +0.05 for one across that. Of the −0.05, +0.49 comes from the electrons with the atoms held, and −0.54 from the atoms' shifts, to which the vibration at 272 cm⁻¹ (83% Al and 17% Te, by kinetic energy) gives −0.48. The harvesting figure e₃₁,f²/ε is under 0.1 GPa.", "In size, the largest longitudinal d is 1.1 pC/N, along (x, y, z) = (0.58, 0.58, 0.58). The largest voltage coefficient g of a plate with electrodes on its faces, which is d over the free crystal's permittivity, both along its normal, is 12.4 mV m/N, along (x, y, z) = (0.57, 0.57, 0.58). The largest shear coefficient of any cut is 2.6 pC/N in size, with the field along a, and the shear in the plane normal to the field. The crystal isn't polar, so an equal pressure on all sides gives no polarisation.", "No total e here reaches 0.1 C/m², and two programs' values can differ by 0.02 C/m², so e and the figures that follow from it are rough.", "For comparison, the crystal was relaxed again and calculated wholly in PBEsol, with a U of 3.9 eV on Mn, without dispersion forces. Its volume there is 0.7% smaller. That gives a largest longitudinal e of 0.08 C/m² and d of 1.9 pC/N. That relaxation, and any run in PBEsol with phonons or Berry phases, count in this record's times, but not in its values.", "The remaining notes are on the crystal's structure and ground state.", "The crystal lies 10 meV per atom above another structure of this formula, one built by analogy with a form of MnIn₂Te₄, in space group I-4."]}, "run_times": {"this_property": ["r²SCAN+rVV10 finite-difference Γ-point phonons with their ground state (14 atoms, 50 k-points, spin-polarised): 38 min on 16 vCPUs (AMD EPYC).", "r²SCAN+rVV10 single point with Berry-phase polarisation, 31 runs (14 atoms, spin-polarised): from 2.3 min (5×5×5 k-mesh) to 6.7 min (6×6×6 k-mesh) on 16 vCPUs (AMD EPYC), summing to 2.1 h.", "HSE06 single point (14 atoms, 15 k-points, spin-polarised): 42 s on 16 vCPUs (AMD EPYC).", "HSE06 DFPT permittivity and Born charges with their ground state (14 atoms, 15 k-points, spin-polarised): 37 min on 32 vCPUs (AMD EPYC).", "PBEsol+U single point (14 atoms, 24 k-points, spin-polarised): 18 s on 4 vCPUs (AMD EPYC).", "PBEsol+U single point, 2 runs (14 atoms, 98 k-points, spin-polarised): 16 to 18 s each on 16 vCPUs (AMD EPYC).", "PBEsol+U single point with band energies, 6 runs (14 atoms, 98 k-points, spin-polarised): from 17 s (bands at 15 k-points) to 37 s (bands at 64 k-points) on 16 vCPUs (AMD EPYC), summing to 2.7 min.", "PBEsol+U DFPT permittivity and Born charges with their ground state (14 atoms, 15 k-points, spin-polarised): 66 s on 16 vCPUs (AMD EPYC).", "PBEsol+U DFPT permittivity and Born charges with their ground state (14 atoms, 64 k-points, 600-point k-mesh for the field's response in a reduced basis, spin-polarised): 12 min on 32 vCPUs (Intel Xeon).", "PBEsol+U relaxation (14 atoms, 24 k-points, spin-polarised, 5 steps): 14 s on 16 vCPUs (AMD EPYC).", "PBEsol+U DFPT Γ-point phonons, permittivity and Born charges with their ground state (14 atoms, 64 k-points, 600-point k-mesh for the field's response in a reduced basis, spin-polarised): 35 min on 32 vCPUs (Intel Xeon).", "PBEsol+U single point with Berry-phase polarisation, 9 runs (14 atoms, 6×6×6 k-mesh, spin-polarised): 2.9 to 4.7 min each on 16 vCPUs (AMD EPYC), summing to 32 min.", "Together these used 97 vCPU-hours."]}}